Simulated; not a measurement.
{"step": "Si–H + H₂O → Si–OH + H₂", "site": "a dangling bond on Si, backed by three N", "place": "1.0 Å into the amorphous Si₃N₄ from interface 2, the N face, (000-1), of Al₀.₂₅Ga₀.₇₅N under Si₃N₄", "stack": "Si₃N₄ on the polar faces of Al₀.₂₅Ga₀.₇₅N", "series": ["a molecule that takes the H off one passivated site (at H168, a dangling bond on Si, backed by three N) in a stack of Si₃N₄ on the polar faces of Al₀.₂₅Ga₀.₇₅N, by the molecule", "the step X–H + H₂O → X–OH + H₂ (X is the site's own atom), at the dangling bonds in a stack of Si₃N₄ on the polar faces of Al₀.₂₅Ga₀.₇₅N", "X–H + H₂O → X–OH + H₂ (X is the site's own atom), at the dangling bond that H168 leaves in a stack of Si₃N₄ on the polar faces of Al₀.₂₅Ga₀.₇₅N, and in stacks of the same bonding, by the channel's share of Al"], "model": "The clean cell has 292 atoms and is 11.5 × 11.5 Å in the plane. It repeats 12 Å of Al₀.₂₅Ga₀.₇₅N and 11 Å of amorphous Si₃N₄, with no vacuum. In the plane the Al₀.₂₅Ga₀.₇₅N has r²SCAN's lattice constant of GaN (a = 3.184 Å). About a quarter of each plane's cations are Al, at random, but its band edges are an ordered alloy's. The film is one small network of about 3.0 g/cm³, which stands in for the glass. 10% of its atoms are H, which its band edges and permittivity leave out. Interface 1 has ten Ga–N and three Al–N bonds to the film. Interface 2 has seven N–Si bonds to the film, with three threefold N atoms left unbonded to it. Both faces' bonding was chosen by counting electrons, to fill every bond and to offset the crystal's polarisation. In r²SCAN the highest filled level, which lies mostly on N in the film, is 0.5 eV over the channel's valence edge. The cell has one twofold N atom, five fourfold N atoms and one fivefold Si atom. The cell has the bonds of a model of Si₃N₄ on the polar faces of GaN. That is one of 48 networks that were annealed by switching bonds under a model of springs, with 21 H atoms on chosen sorts of site. The learned potential PET-MAD relaxed the lowest, and r²SCAN chose among eight for a low energy, a clean gap, a small field in the channel and a usual density. The cell was aged until 47 anneals and pushes with PET-MAD proposed nothing that r²SCAN put 0.01 eV lower. r²SCAN then relaxed its atoms and its period. A real interface has many local structures, and this is only one.", "method": "Plane-wave PAW DFT in our DFT code, with waves that fade out about a cutoff of 510 eV and end at 561, the one k-point (¼, ¼, ¼) and 0.01 eV of Gaussian smearing. A model of springs sketched routes for this step, with its possible partners and the sides from which they meet. PET-MAD and another learned potential followed those, and proposed 2 routes. The meta-GGA r²SCAN took a single point at each one's top, and relaxed the ends of each, with all atoms free in a fixed lattice. It ran a climbing-image nudged elastic band of five inner images on 1 of them. The screened hybrid HSE06 then relaxed that route's ends and band again. The values in the double range-separated hybrid HISS are single points on HSE06's structures. The values in r²SCAN+rVV10 and the GGA RPBE are single points on r²SCAN's structures. The periodic images of each stage's fitted dipole are removed by this study's own model of layered dielectrics. Every functional's start, top and end were solved with a search for lower electronic states. This is one step at one site of one model, and another mechanism can be lower. The energies have no vibrations, tunnelling or temperature.", "known_errors": "Against 10 measured activation energies of H₂'s reaction with dangling bonds and of the H's loss, with zero-point terms, HSE06 was 0.35 eV off on average (16% of their size). That missed our marks, but beat predicting no change between like cases. The others' mean misses were: HISS 0.36 eV (17%), r²SCAN 0.39 eV (18%). At the Si and Ge of a channel, its barriers counted from H₂ in the gas were on average 0.33 eV too low (21%), and its energies to free an H atom 0.48 eV too high (18%). Some of the measured barriers count from H₂ dissolved in the oxide, which could move that first error by 0.1 eV (6%) either way. Those are all in Si, SiGe, SiC or SiO₂, and no other material's, passivant's or step's energy was checked. In 162 cases drawn at random, a wider search from another seed found a top over 0.1 eV lower in r²SCAN for 11, by up to 1.05 eV (65% of its barrier). In 124 cases, VASP's r²SCAN barrier on the same structures differed by 0.01 eV on average (0.9%).", "conventions": "The reaction energy is the end's less the start's. Each is this route's own local minimum, with the reactants or the products side by side, and their lowest form can lie well under it. Atoms keep their numbers in the clean stack, but for added ones and the site's own H, which follow those, and z runs across the layers. Each near atom is given in one periodic image, so a bond may cross the cell's edge. An IAO charge is an atom's charge in our DFT code's intrinsic atomic orbitals.", "bonds_in_HSE06": {"broken": ["Si167–H293", "O294–H296"], "formed": ["Si167–O294", "H293–H296"]}, "barrier_eV": {"HSE06": 1.77, "HISS": 1.96, "r²SCAN": 1.73, "r²SCAN+rVV10": 1.72, "RPBE": 1.59}, "reverse_barrier_eV": {"HSE06": 1.45, "HISS": 1.63, "r²SCAN": 1.46, "r²SCAN+rVV10": 1.44, "RPBE": 1.32}, "reaction_energy_eV": {"HSE06": 0.32, "HISS": 0.33, "r²SCAN": 0.27, "r²SCAN+rVV10": 0.28, "RPBE": 0.27}, "eV over the neutral passivated site alone and H₂O in the gas": {"start": {"HSE06": 0.1, "HISS": -0.04, "r²SCAN": -0.13, "r²SCAN+rVV10": -0.39, "RPBE": 0.74}, "top": {"HSE06": 1.87, "HISS": 1.92, "r²SCAN": 1.6, "r²SCAN+rVV10": 1.33, "RPBE": 2.33}, "end": {"HSE06": 0.42, "HISS": 0.29, "r²SCAN": 0.14, "r²SCAN+rVV10": -0.11, "RPBE": 1.01}}, "agreement_of_the_functionals": {"spread_of_the_barrier": "0.37 eV, or 21% of HSE06's barrier", "all_give_the_reaction_energy_one_sign": true}, "paths": {"HSE06": {"distance_along_it_angstrom": [0.0, 1.17, 2.41, 3.71, 4.75, 5.66, 6.71], "uncorrected_energy_eV": [0.0, 0.15, 0.57, 1.78, 0.55, 0.39, 0.32], "lengths_angstrom": {"Si167–H293": [1.47, 1.46, 1.48, 1.73, 2.31, 2.32, 2.71], "Si167–O294": [3.56, 3.3, 2.5, 1.85, 1.69, 1.67, 1.67], "H293–H296": [3.07, 2.23, 1.97, 1.04, 0.74, 0.74, 0.74], "O294–H296": [0.97, 0.96, 0.97, 1.18, 1.84, 2.34, 2.54]}}, "r²SCAN": {"distance_along_it_angstrom": [0.0, 1.1, 2.41, 3.67, 4.64, 5.59, 6.58], "uncorrected_energy_eV": [0.0, 0.14, 0.59, 1.73, 0.56, 0.35, 0.27], "lengths_angstrom": {"Si167–H293": [1.47, 1.46, 1.48, 1.73, 2.28, 2.32, 2.7], "Si167–O294": [3.52, 3.31, 2.44, 1.86, 1.7, 1.68, 1.67], "H293–H296": [3.08, 2.28, 2.01, 1.04, 0.74, 0.74, 0.74], "O294–H296": [0.97, 0.97, 0.98, 1.18, 1.81, 2.31, 2.54]}}}, "hydrogen's_vibrations_in_r²SCAN": {"moving_atoms_with_all_others_held": ["H293", "H296"], "harmonic_modes_per_cm": {"start": [654, 803, 938, 1191, 2263, 3411], "top": ["1268i", 671, 989, 1236, 1796, 1860], "end": [354, 454, 603, 638, 844, 4376]}, "zero_point_energy_to_add_eV": {"barrier": {"H": -0.168, "D": -0.119}, "reverse_barrier": {"H": -0.044, "D": -0.031}, "reaction_energy": {"H": -0.123, "D": -0.087}}}, "rates": {"about": "Estimates as (kT/h) exp(−barrier/kT), with any zero-point term above, and with no entropy or tunnelling. They are for atoms that already lie as at that end, so the supply of a reactant isn't in them. A barrier under 0.15 eV has none, nor has a path with no top between its ends, or an end that is held or that lies over a dip. The isotope ratio is from the harmonic partition functions of the modes above. An error of 0.1 eV is a factor of 18 at 125 °C, and of 6 at 400 °C.", "forward at 125 °C": {"log10_per_second": {"HSE06": -7.4, "HISS": -9.8, "r²SCAN": -6.9, "r²SCAN+rVV10": -6.7, "RPBE": -5.1}, "spread_in_decades": 4.7, "rate_over_that_with_D_for_every_moving_H": 4.5}, "forward at 400 °C": {"log10_per_second": {"HSE06": 1.2, "HISS": -0.3, "r²SCAN": 1.5, "r²SCAN+rVV10": 1.5, "RPBE": 2.5}, "spread_in_decades": 2.8, "rate_over_that_with_D_for_every_moving_H": 2.6}, "reverse at 125 °C": {"log10_per_second": {"HSE06": -4.9, "HISS": -7.2, "r²SCAN": -5.0, "r²SCAN+rVV10": -4.8, "RPBE": -3.2}, "spread_in_decades": 4.0, "rate_over_that_with_D_for_every_moving_H": 2.3}, "reverse at 400 °C": {"log10_per_second": {"HSE06": 2.6, "HISS": 1.3, "r²SCAN": 2.5, "r²SCAN+rVV10": 2.7, "RPBE": 3.6}, "spread_in_decades": 2.3, "rate_over_that_with_D_for_every_moving_H": 2.1}}, "electrons_in_HSE06": {"gap of Al₀.₂₅Ga₀.₇₅N, eV": 3.72, "start": {"iao_charges": {"H293": -0.15, "O294": -0.76, "H295": 0.39, "H296": 0.36, "Si167": 1.26}}, "top": {"iao_charges": {"H293": -0.23, "O294": -0.72, "H295": 0.4, "H296": 0.3, "Si167": 1.44}}, "end": {"iao_charges": {"H293": 0.03, "O294": -0.82, "H295": 0.41, "H296": -0.05, "Si167": 1.55}}}, "ends_in_HSE06": {"start": [{"atom": "H293", "bonds_angstrom": {"Si167": 1.467}}, {"atom": "O294", "bonds_angstrom": {"H295": 0.96, "H296": 0.971}, "bond_angles_degrees": [107.9]}, {"atom": "H295", "bonds_angstrom": {"O294": 0.96}}, {"atom": "H296", "bonds_angstrom": {"O294": 0.971}}, {"atom": "Si167", "bonds_angstrom": {"H293": 1.467, "N8": 1.757, "N259": 1.759, "N248": 1.81}, "bond_angles_degrees": [104.2, 104.8, 109.3, 110.4, 112.5, 115.5]}], "end": [{"atom": "H293", "bonds_angstrom": {"H296": 0.741}}, {"atom": "O294", "bonds_angstrom": {"H295": 0.969, "Si167": 1.666}, "bond_angles_degrees": [107.7]}, {"atom": "H295", "bonds_angstrom": {"O294": 0.969}}, {"atom": "H296", "bonds_angstrom": {"H293": 0.741}}, {"atom": "Si167", "bonds_angstrom": {"O294": 1.666, "N259": 1.735, "N8": 1.748, "N248": 1.806}, "bond_angles_degrees": [98.3, 101.2, 110.8, 111.9, 114.3, 119.7]}]}, "near_atoms_in_HSE06_angstrom": {"start": {"H296": [-2.24, 1.45, -0.25], "H293": [0.09, -0.51, 0.13], "O294": [-2.07, 0.72, 0.37], "Si167": [0.33, -1.9, 0.54], "H295": [-2.54, -0.05, 0.04], "H163": [-0.54, 1.17, 1.49], "N271": [-0.56, 1.31, -2.19], "N273": [-0.04, -1.72, -2.25], "N11": [-0.48, 1.18, 2.51], "N8": [0.34, -1.83, 2.29], "H174": [2.5, 0.68, 1.44], "N252": [2.03, 0.23, -2.17], "N248": [1.91, -2.34, -0.24], "Al23": [-0.98, -0.59, 3.0], "N259": [-0.94, -2.99, 0.0], "Si230": [3.23, 0.74, -0.95], "N173": [2.74, 2.11, -0.1], "N263": [0.08, 3.53, -0.04], "Si222": [-0.65, 3.14, -1.65], "N13": [2.57, 0.52, 2.44], "N288": [-2.9, -0.76, -2.15], "Si189": [1.65, -2.58, -1.97], "Si195": [-0.57, -3.25, -1.66], "Ga27": [1.25, 1.78, 3.08], "N5": [-2.65, -1.07, 2.54], "Si204": [1.81, 3.47, -0.51], "N256": [-2.31, 3.25, -0.78], "H161": [1.57, 3.43, 1.54], "H164": [-3.54, 2.0, 1.41], "Si196": [-1.4, 4.19, 0.53], "Si224": [-3.87, 0.63, -2.51], "N6": [-3.64, 2.06, 2.42], "N175": [-4.79, 0.72, -0.9], "N254": [-4.68, -1.8, -0.09], "Si216": [-3.74, 3.44, -1.87]}, "top, those over 0.1 Å from the start": {"H296": [0.0, 0.0, 0.0], "H293": [0.99, -0.25, 0.2], "O294": [-1.03, -0.48, 0.31], "Si167": [0.26, -1.79, 0.48], "H295": [-1.88, -0.62, -0.15], "H163": [-0.51, 1.32, 1.47]}, "end, those over 0.1 Å from the start": {"H296": [1.21, 1.16, 0.32], "H293": [0.67, 0.69, 0.14], "O294": [-0.65, -0.56, 0.23], "Si167": [0.21, -1.94, 0.56], "H295": [-1.6, -0.77, 0.3], "N248": [1.82, -2.21, -0.21], "N259": [-0.95, -3.1, 0.0], "N173": [2.93, 2.27, -0.17]}}, "run_times": ["r²SCAN relaxation in our DFT code (292 atoms): 58 s on 16 vCPUs (AMD EPYC).", "r²SCAN single point with a search for lower states in our DFT code, 4 runs (292 to 295 atoms): 137 to 230 s each on 16 vCPUs (AMD EPYC, Intel Xeon).", "sketches of the reaction's routes from a model of springs: 5 s on 2 vCPUs (AMD EPYC).", "searches for saddles and their ends with a learned potential, and not DFT (295 atoms): 37 s on one shared H100.", "r²SCAN single point in our DFT code, 2 runs (295 atoms): 44 to 134 s each on 16 vCPUs (AMD EPYC, Intel Xeon).", "r²SCAN relaxation of a reaction's end in our DFT code, 4 runs (295 atoms): 133 to 403 s each on 16 vCPUs (AMD EPYC 9755, Intel Xeon, Intel Xeon 6975P-C).", "search of the reaction's routes with the learned potential PET-MAD (295 atoms): 904 s on 16 vCPUs (AMD EPYC).", "r²SCAN elastic band in our DFT code (295 atoms): 1,057 s on 16 vCPUs (AMD EPYC).", "HSE06 relaxation in our DFT code (292 atoms): 342 s on 16 vCPUs (AMD EPYC).", "HSE06 single point with a search for lower states in our DFT code (292 atoms): 37 s on one H200.", "HSE06 relaxation of a reaction's end in our DFT code, 2 runs (295 atoms): 444 to 733 s each on 16 vCPUs (AMD EPYC, Intel Xeon Platinum 8488C).", "HSE06 elastic band in our DFT code (295 atoms): 4,397 s on 32 vCPUs (AMD EPYC 9755).", "HSE06 single point with a search for lower states in our DFT code, 3 runs (295 atoms): 746 to 1,196 s each on 32 vCPUs (AMD EPYC, Intel Xeon).", "HISS single point with a search for lower states in our DFT code, 3 runs (295 atoms): 593 to 697 s each on 32 vCPUs (AMD EPYC).", "HISS single point with a search for lower states in our DFT code (292 atoms): 59 s on one H200.", "RPBE single point with a search for lower states in our DFT code, 4 runs (292 to 295 atoms): 109 to 283 s each on 16 vCPUs (AMD EPYC, AMD EPYC 9755, Intel Xeon, Intel Xeon 6975P-C).", "r²SCAN+rVV10 single point with a search for lower states in our DFT code, 4 runs (292 to 295 atoms): 163 to 242 s each on 16 vCPUs (AMD EPYC, Intel Xeon, Intel Xeon 6975P-C).", "r²SCAN displacements of hydrogen in our DFT code, 3 runs (295 atoms): 288 to 424 s each on 16 vCPUs (AMD EPYC, Intel Xeon)."]}